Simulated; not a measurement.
{"formula": "La2Ni4Ge3Sb", "space_group": "P4mm", "property": "Mössbauer parameters", "of": {"nucleus": "121Sb"}, "method": {"name": "r²SCAN", "program": "dft", "known_error": "In our tests its isomer shifts missed 16 measured ones by 0.5 mm/s on average, and its quadrupole couplings missed 83 measured ones of various elements, three of them Sb's, by 10% in the median."}, "notes": ["The parameters are for atoms at rest. Velocities are for the γ ray of 37.13 keV. The coupling is eQVzz, for the ground level's tabulated quadrupole moment Q of −543 mb (Stone, IAEA, INDC(NDS)-0833, 2021).", "The isomer shift is against InSb, from the density at the nucleus by a straight line that is fitted to the measured shifts of 16 sites. In our tests that line put InSb itself at +0.47 mm/s, and not at zero. How well it ranks similar crystals hasn't been tested.", "Spin–orbit coupling is left out, which can move the gradients at and beside Sb. In our tests it moved some heavy elements' by next to nothing, and Bi's in Bi₂Se₃ by over half."], "structure": {"cell": {"a": 4.233, "c": 10.123}, "sites": [["La", "1a", 0, 0, 0], ["La", "1b", 0.5, 0.5, 0.486], ["Ni", "2c", 0.5, 0, 0.242], ["Ni", "2c", 0.5, 0, 0.7242], ["Ge", "1a", 0, 0, 0.3518], ["Ge", "1a", 0, 0, 0.6169], ["Ge", "1b", 0.5, 0.5, 0.1387], ["Sb", "1b", 0.5, 0.5, 0.8562]], "relaxed_in": "r²SCAN", "starting_structure": "a calculated one, made by putting other elements into a structure from the Materials Project or the Crystallography Open Database and relaxing it with the learned potential PET-OMat"}, "values": {"sites": {"Sb": {"isomer_shift_mm_per_s": 1.76, "quadrupole_coupling_mm_per_s": -7.99, "Vzz_1e21_V_per_m2": 18.2, "asymmetry": 0, "Vzz_axis": "along c"}}}, "ground_state": {"method": "r²SCAN", "program": "dft", "energy_above_hull_meV_per_atom": 40, "magnetic_order": "none"}, "notes_on_the_results": {"notes": ["By Löwdin's projections, Sb's valence shell holds 1.53 s and 3.65 p electrons, of which the p orbital along the axis of Vzz holds 1.08 electrons, and the two across it 1.28 each on average. These counts move charge from anions to cations, so they compare only between sites with like neighbours, and to about 0.03 electron. In our tests such counts followed large changes of a gradient, but not always those of about 10%. In a few test crystals an s electron was worth about −19 mm/s of shift, and a p electron +1."]}, "run_times": {"this_property": ["r²SCAN single point with electric field gradients (10 atoms, 2,250 k-points): 48 s on 16 vCPUs (AMD EPYC).", "r²SCAN single point with electric field gradients (10 atoms, 1,024 k-points): 71 s on 4 vCPUs (AMD EPYC).", "r²SCAN single point (10 atoms, 486 k-points): 56 s on 4 vCPUs (AMD EPYC).", "Together these used 21 vCPU-minutes."]}}